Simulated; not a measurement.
{"formula": "Cs2HPO4·2H2O", "space_group": "P2_1/c", "property": "electric field gradients and quadrupole couplings", "method": {"name": "r²SCAN", "program": "dft", "known_error": "In our tests on 74 crystals, 83 quadrupole couplings of various elements lay typically 10% from the measured ones, and within 25% four times in five, though small ones can be far off."}, "notes": ["The gradients are for atoms at rest. Vzz is the tensor's principal value of largest size. A coupling is the size of eQVzz/h, for the isotope's tabulated quadrupole moment Q (Stone, IAEA, INDC(NDS)-0833, 2021). A site's number counts its element's sites in the structure's order.", "Our tests had no ²H. Where water or a CH₃, NH₃ or NH₄ group turns, a measured coupling is an average, and can be far smaller.", "The remaining notes are on the crystal's structure and ground state.", "The gap in r²SCAN is typically 20 to 30% too narrow, by our tests."], "caution": "Some of these results are doubtful; see the notes after them.", "values": {"sites": {"Cs1": {"Vzz_1e21_V_per_m2": 9.91, "asymmetry": 0.21, "isotope": "133Cs", "quadrupole_coupling_size_MHz": 0.822, "highest_NQR_line_MHz": 0.175}, "Cs2": {"Vzz_1e21_V_per_m2": 3.84, "asymmetry": 0.41, "isotope": "133Cs", "quadrupole_coupling_size_MHz": 0.319, "highest_NQR_line_MHz": 0.067}, "H1": {"Vzz_1e21_V_per_m2": 3.23, "asymmetry": 0.13, "isotope": "2H", "quadrupole_coupling_size_MHz": 0.223, "highest_NQR_line_MHz": 0.175}, "H2": {"Vzz_1e21_V_per_m2": 3.25, "asymmetry": 0.14, "isotope": "2H", "quadrupole_coupling_size_MHz": 0.224, "highest_NQR_line_MHz": 0.176}, "H3": {"Vzz_1e21_V_per_m2": 2.32, "asymmetry": 0.1, "isotope": "2H", "quadrupole_coupling_size_MHz": 0.16, "highest_NQR_line_MHz": 0.124}, "H4": {"Vzz_1e21_V_per_m2": 3.27, "asymmetry": 0.14, "isotope": "2H", "quadrupole_coupling_size_MHz": 0.226, "highest_NQR_line_MHz": 0.178}, "H5": {"Vzz_1e21_V_per_m2": 3.32, "asymmetry": 0.13, "isotope": "2H", "quadrupole_coupling_size_MHz": 0.23, "highest_NQR_line_MHz": 0.179}, "P": {"Vzz_1e21_V_per_m2": 4.51, "asymmetry": 0.06}, "O1": {"Vzz_1e21_V_per_m2": 7.8, "asymmetry": 0.09, "Vzz_axis": "towards a neighbouring P", "isotope": "17O", "quadrupole_coupling_size_MHz": 4.83, "highest_NQR_line_MHz": 1.45}, "O2": {"Vzz_1e21_V_per_m2": 8.28, "asymmetry": 0.11, "Vzz_axis": "towards a neighbouring P", "isotope": "17O", "quadrupole_coupling_size_MHz": 5.13, "highest_NQR_line_MHz": 1.53}, "O3": {"Vzz_1e21_V_per_m2": -13.2, "asymmetry": 0.84, "Vzz_axis": "at 89° to the line to its nearest atom, an H", "isotope": "17O", "quadrupole_coupling_size_MHz": 8.14, "highest_NQR_line_MHz": 2.21}, "O4": {"Vzz_1e21_V_per_m2": -13.1, "asymmetry": 0.84, "Vzz_axis": "at 89° to the line to its nearest atom, an H", "isotope": "17O", "quadrupole_coupling_size_MHz": 8.1, "highest_NQR_line_MHz": 2.2}, "O5": {"Vzz_1e21_V_per_m2": 11.4, "asymmetry": 0.77, "Vzz_axis": "at 31° to the line to its nearest atom, an H", "isotope": "17O", "quadrupole_coupling_size_MHz": 7.05, "highest_NQR_line_MHz": 1.94}, "O6": {"Vzz_1e21_V_per_m2": 7.83, "asymmetry": 0.25, "Vzz_axis": "towards a neighbouring P", "isotope": "17O", "quadrupole_coupling_size_MHz": 4.85, "highest_NQR_line_MHz": 1.44}}}, "structure": {"cell": {"a": 7.55, "b": 14.189, "c": 8.009, "beta": 117.29}, "sites": [["Cs", "4e", 0.241, 0.2318, 0.2452], ["Cs", "4e", 0.2488, 0.5813, 0.7546], ["H", "4e", 0.138, 0.0789, 0.4554], ["H", "4e", 0.1935, 0.0213, 0.8795], ["H", "4e", 0.2728, 0.7352, 0.4812], ["H", "4e", 0.3105, 0.0241, 0.6228], ["H", "4e", 0.3638, 0.0764, 0.049], ["P", "4e", 0.2472, 0.6439, 0.2396], ["O", "4e", 0.0871, 0.5842, 0.2557], ["O", "4e", 0.1557, 0.7143, 0.0769], ["O", "4e", 0.2228, 0.0792, 0.9554], ["O", "4e", 0.2792, 0.0828, 0.5493], ["O", "4e", 0.3596, 0.7041, 0.4314], ["O", "4e", 0.4129, 0.5849, 0.2329]], "relaxed_in": "r²SCAN", "starting_structure": "a measured one from the Crystallography Open Database"}, "ground_state": {"method": "r²SCAN", "program": "dft", "energy_above_hull_meV_per_atom": 0, "magnetic_order": "none"}, "notes_on_the_results": {"notes": ["By Löwdin's projections, O3's p orbital along the axis of Vzz holds 1.90 electrons, and the two across it 1.56 each on average; O4's p orbital along the axis of Vzz holds 1.89 electrons, and the two across it 1.56 each on average; O5's p orbital along the axis of Vzz holds 1.47 electrons, and the two across it 1.79 each on average. These counts move charge from anions to cations, so they compare only between sites with like neighbours, and to about 0.03 electron. In our tests such counts followed large changes of a gradient, but not always those of about 10%.", "Where the asymmetry is near 1, Vzz's sign and axis say little."]}, "run_times": {"this_property": ["r²SCAN single point with electric field gradients (56 atoms, 60 k-points): 26 s on 16 vCPUs (AMD EPYC).", "r²SCAN single point (56 atoms, 60 k-points): 43 s on 16 vCPUs (AMD EPYC).", "Together these used 18 vCPU-minutes."]}}